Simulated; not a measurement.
{"formula": "Ba2MnNbS6", "space_group": "Fm-3m", "property": "altermagnetism and spin splitting", "method": {"name": "r²SCAN", "program": "dft", "known_error": "Its classing of a given order agreed with a second analysis for all 137 antiferromagnets in our tests, so it is as sure as the calculated order and structure."}, "notes": ["The remaining notes are on the crystal's structure and ground state.", "Without a U, r²SCAN can turn an insulating sulfide or selenide with moments into a metal, as r²SCAN did GaV₄S₈ in our tests, though most such metals had no gap in HSE06 either.", "r²SCAN can give a metal moments that are too large, or that the real one lacks, and can choose the wrong order."], "structure": {"cell": {"a": 9.712}, "sites": [["Ba", "8c", 0.25, 0.25, 0.25], ["Mn", "4a", 0, 0, 0], ["Nb", "4b", 0.5, 0.5, 0.5], ["S", "24e", 0.2495, 0, 0]], "relaxed_in": "r²SCAN", "starting_structure": "a calculated one from the Open Quantum Materials Database"}, "values": {"is_altermagnet": false, "largest_spin_moment_within_a_sphere_μB": 3.75}, "ground_state": {"method": "r²SCAN", "program": "dft", "energy_above_hull_meV_per_atom": 74, "magnetic_order": "antiferromagnetic"}, "notes_on_the_results": {"notes": ["In the calculated order, spins are opposed in 2/3 of the Mn–Mn pairs at 6.87 Å and in none at 9.71 Å. The real crystal's pattern can be another.", "It isn't an altermagnet, since a translation takes one spin's atoms to the other's, which makes the two spins' bands the same at every k-point. None of the orders that were searched is one."]}}